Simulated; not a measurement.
{"formula": "Ca2NCl", "space_group": "R-3m", "property": "Seebeck coefficient against doping and temperature", "of": {"carriers": "holes"}, "method": {"name": "Boltzmann equation at a constant relaxation time, on r²SCAN's bands with spin–orbit coupling", "program": "Our DFT code and BoltzTraP2 26.3.1", "known_error": "In our only tests with gaps over 1 eV in r²SCAN, on three oxides and TiCoSb, whose gaps reach 2.2 eV, it fell short of all 14 measured coefficients, typically by a third."}, "notes": ["BoltzTraP2 interpolated the bands from 167 k-points that symmetry leaves distinct, and misses further points near the edges by about 1 meV.", "Each mass is that of one parabolic band with as many holes and the same conductivity or Seebeck coefficient.", "The values without an axis are for grains of all orientations side by side.", "While one sign of carrier conducts, the coefficient depends on how the relaxation time changes with energy, and not on its length. The second set of values has scattering in proportion to the density of states, which in doped crystals missed measurements by more, nearly always falling short, and sometimes had the wrong sign.", "Doping only moves the Fermi level in the static crystal's bands, which is crude at 10²¹ per cm³. Phonon drag and polarons are left out, and whether the crystal can be so doped or so heated isn't calculated.", "The remaining notes are on the crystal's structure and ground state.", "The gap in r²SCAN is typically 20 to 30% too narrow, by our tests."], "caution": "Some of these results are doubtful; see the notes after them.", "values": {"net_doping_per_cm3": [1e+18, 1e+19, 1e+20, 1e+21], "seebeck_coefficient_microvolt_per_K": {"300 K": [846, 647, 449, 251], "600 K": [896, 698, 500, 301], "900 K": [931, 732, 534, 336]}, "seebeck_coefficient_with_scattering_by_density_of_states_microvolt_per_K": {"300 K": [811, 613, 416, 224], "600 K": [911, 713, 515, 320], "900 K": [968, 770, 572, 375]}, "seebeck_coefficient_by_axis_microvolt_per_K": {"a": {"300 K": [846, 648, 449, 252], "600 K": [897, 699, 500, 302], "900 K": [932, 733, 535, 337]}, "c": {"300 K": [839, 641, 442, 244], "600 K": [887, 689, 490, 291], "900 K": [915, 718, 519, 321]}}, "conductivity_over_relaxation_time_1e18_per_ohm_m_s": {"300 K": [0.005, 0.05, 0.5, 4.8], "600 K": [0.0033, 0.033, 0.33, 3.2], "900 K": [0.0027, 0.027, 0.27, 2.6]}, "conductivity_over_relaxation_time_by_axis_1e18_per_ohm_m_s": {"a": {"300 K": [0.007, 0.07, 0.7, 6.7], "600 K": [0.0047, 0.047, 0.47, 4.5], "900 K": [0.0038, 0.038, 0.38, 3.7]}, "c": {"300 K": [0.001, 0.01, 0.099, 0.95], "600 K": [0.00062, 0.0062, 0.062, 0.6], "900 K": [0.00048, 0.0048, 0.048, 0.46]}}, "fermi_level_below_the_valence_band_top_eV": {"300 K": [-0.2, -0.14, -0.08, -0.02], "600 K": [-0.45, -0.34, -0.22, -0.09], "900 K": [-0.72, -0.54, -0.36, -0.18]}, "conductivity_mass_in_electron_masses": {"300 K": [5.6, 5.6, 5.7, 5.9], "600 K": [8.5, 8.5, 8.5, 8.8], "900 K": [10, 10, 10, 11]}, "seebeck_mass_in_electron_masses": {"300 K": [15, 15, 15, 15], "600 K": [11, 11, 11, 11], "900 K": [9.8, 9.8, 9.8, 9.7]}, "highest_power_factor_over_relaxation_time_1e10_W_per_m_K2_s": {"300 K": 30, "600 K": 29, "900 K": 30}, "doping_at_that_power_factor_per_cm3": {"300 K": 1e+21, "600 K": 1e+21, "900 K": 1e+21}, "seebeck_coefficient_at_that_power_factor_microvolt_per_K": {"300 K": 251, "600 K": 301, "900 K": 336}, "gap_of_these_bands_eV": 2.71}, "structure": {"cell": {"a": 3.647, "c": 19.728}, "sites": [["Ca", "6c", 0, 0, 0.2713], ["N", "3a", 0, 0, 0], ["Cl", "3b", 0, 0, 0.5]], "relaxed_in": "r²SCAN", "starting_structure": "a calculated one from the Materials Project"}, "ground_state": {"method": "r²SCAN", "program": "our DFT code", "energy_above_hull_meV_per_atom": 0, "magnetic_order": "none"}, "notes_on_the_results": {"notes": ["The holes are so heavy that they may hop rather than move in bands, which the calculation assumes.", "The bands have a gap of 2.71 eV, against a gap of 2.71 eV without spin–orbit coupling.", "Within 0.3 eV of their top, the valence bands have maxima at the zone-boundary point k = (0, 0.5, 1) (3 valleys), at Γ (one valley, 0.04 eV lower) and at the zone-boundary point k = (0, 0.5, 1) (3 valleys, 0.12 eV lower). Here k is in the reciprocal axes of the conventional cell. Valleys with a barrier of under 15 meV between them count as one.", "The highest power factor is sought among the dopings of 10¹⁷ to 10²¹ per cm³ that give the coefficient the carriers' own sign, and leave the Fermi level within 0.5 eV of the gap. At 300, 600 and 900 K it is still rising at one of those limits.", "The remaining notes are on the crystal's structure and ground state.", "An estimate puts this formula's other structure higher. It rests on a stored DFT result in ABINIT's r²SCAN, shifted by a fit to the scale of our DFT code's r²SCAN. Only the shift depends on a structure that a learned potential relaxed."]}, "run_times": {"this_property": ["Our DFT code, r²SCAN+SOC single point with band energies, 3 runs (4 atoms, 196 k-points): from 13 s (bands at 39 k-points) to 19 s (bands at 98 k-points) on 4 vCPUs (AMD EPYC), summing to 47 s.", "BoltzTraP2, band interpolation and Boltzmann transport (4 atoms, 4 bands, 167 irreducible k-points): 7 s on 4 vCPUs (AMD EPYC).", "BoltzTraP2, band interpolation and search for valleys (4 atoms, 4 bands, 167 irreducible k-points): 5 s on 4 vCPUs (AMD EPYC).", "Together these used 3.9 vCPU-minutes."]}}